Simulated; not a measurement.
{"formula": "Sr2Pt4GeSb3", "space_group": "P-4m2", "property": "relaxed structure and formation energy", "method": {"name": "r²SCAN", "program": "our DFT code", "known_error": "On compounds other than oxides and halides in our tests, it missed measured formation enthalpies by 0.06 eV per atom and volumes by 1.6% on average. Its competing phases and elements may have used any of our builds. Put on one zero, their energies agreed within 0.13 meV per atom in nine of ten, but about one magnetic run in fifty ended in another state."}, "notes": ["A learned potential took the relaxation's first steps, and DFT finished it. No distortion of lower symmetry was looked for, except any that an order of spins or orbitals brings, so the crystal may be unstable against one.", "The values with spin–orbit coupling rest on a further run, with no atom moved. All the others leave it out. In our tests on six compounds, our DFT code and VASP differed by 0.01 eV per atom on average in the coupling's effect on the formation energy.", "The hull is built from a list of measured and predicted phases of these elements, in the same method. Most of those were relaxed by a learned potential and then loosely by DFT, which in a few left the potential's cell as it was.", "In our tests the cohesive energies of 22 transition metals missed by 0.4 eV per atom on average, and a compound carries its elements' errors in proportion.", "The states at the Fermi level are averaged over about 0.1 eV.", "A label such as Pt1 counts that element's sites, in the structure's order.", "The formation energy is relative to fcc Sr (ferromagnetic in r²SCAN, unlike the real metal; the moments lower that metal by about 8 meV per Sr atom), fcc Pt, diamond Ge and rhombohedral Sb.", "Our list of phases has no other structure of this formula, so none was compared."], "values": {"formation_energy_eV_per_atom": -0.843, "energy_above_hull_meV_per_atom": 19, "cohesive_energy_eV_per_atom": 4.63, "band_gap_eV": 0.0, "states_at_fermi_level_per_eV_per_atom": 0.47, "unenhanced_sommerfeld_coefficient_mJ_per_K2_per_mol_of_atoms": 1.12, "density_g_per_cm3": 10.3, "volume_Å3_per_atom": 22.46, "magnetic_order": "none", "formation_energy_with_spin_orbit_eV_per_atom": -0.814, "band_gap_with_spin_orbit_eV": 0.0, "states_at_fermi_level_with_spin_orbit_per_eV_per_atom": 0.46, "dimensions_of_bonding": 3, "is_polar": false, "nearest_neighbours_Å": {"Pt–Ge": 2.62, "Pt–Sb": 2.62, "Sr–Ge": 3.49}, "neighbours": {"Sr": "2 Ge at 3.49 Å, 6 Sb (2 at 3.49 and 4 at 3.51 Å) and 8 Pt (4 at 3.50 and 4 at 3.56 Å) [1 more Sb at 3.98 Å]", "Pt1 and Pt2": "4 Sb at 2.69 Å, 4 Pt at 3.28 Å and 4 Sr at 3.50 Å", "Pt3": "2 Ge at 2.62 Å, 3 Sb (2 at 2.62 and 1 at 2.65 Å) and 4 Sr at 3.56 Å", "Ge": "4 Pt at 2.62 Å, 4 Sb at 3.28 Å and 4 Sr at 3.49 Å", "Sb1": "4 Pt at 2.62 Å, 4 Ge at 3.28 Å and 4 Sr at 3.49 Å", "Sb2": "5 Pt (1 at 2.65 and 4 at 2.69 Å) and 4 Sr at 3.51 Å [1 more Sr at 3.98 Å]"}, "lowest_mixture_of_other_formulas": [{"formula": "SrPt2GeSb", "space_group": "P2_1/m", "share_of_atoms": 0.375, "formation_energy_eV_per_atom": -0.861, "structure_is_from": "OQMD"}, {"formula": "SrPt4Sb6", "space_group": "C2/c", "share_of_atoms": 0.275, "formation_energy_eV_per_atom": -0.691, "structure_is_by_analogy": true}, {"formula": "SrPtSb", "space_group": "I4_1md", "share_of_atoms": 0.225, "formation_energy_eV_per_atom": -1.09, "structure_is_from": "Alexandria"}, {"formula": "SrPt3Ge", "space_group": "Cmcm", "share_of_atoms": 0.125, "formation_energy_eV_per_atom": -0.825, "structure_is_by_analogy": true}], "energy_above_that_mixture_meV_per_atom": 19}, "structure": {"cell": {"a": 4.632, "c": 10.468}, "sites": [["Sr", "2g", 0, 0.5, 0.2506], ["Pt", "1a", 0, 0, 0], ["Pt", "1b", 0.5, 0.5, 0], ["Pt", "2g", 0, 0.5, 0.6171], ["Ge", "1c", 0.5, 0.5, 0.5], ["Sb", "1d", 0, 0, 0.5], ["Sb", "2g", 0, 0.5, 0.87]], "relaxed_in": "r²SCAN", "before_relaxation": {"source": "a calculated one from the Alexandria database", "space_group": "P-4m2", "cell": {"a": 4.664, "c": 10.562}, "sites": [["Sr", "2g", 0, 0.5, 0.2487], ["Pt", "1a", 0, 0, 0], ["Pt", "1b", 0.5, 0.5, 0], ["Pt", "2g", 0, 0.5, 0.6189], ["Ge", "1c", 0.5, 0.5, 0.5], ["Sb", "1d", 0, 0, 0.5], ["Sb", "2g", 0, 0.5, 0.8699]]}}, "notes_on_the_results": {"notes": ["No lower state came from starting with parallel or opposed spins."]}, "run_times": {"relaxation_and_ground_state": ["The learned potential PET-MAD, first guess at the structure, which DFT may not use (10 atoms): 14 s on 4 vCPUs (AMD EPYC).", "Our DFT code, r²SCAN single point, 8 runs: from 13 s (10 atoms, 144 k-points, light settings) to 54 s (20 atoms, 72 k-points, spin-polarised, light settings) on 4 vCPUs (AMD EPYC), summing to 3.3 min.", "Our DFT code, r²SCAN single point, 2 runs (20 atoms, 72 k-points, spin-polarised, light settings): 25 to 28 s each on 16 vCPUs (AMD EPYC).", "Our DFT code, r²SCAN relaxation, 2 runs (10 atoms, 5 steps): 15 s (192 k-points) and 16 s (384 k-points) on 16 vCPUs (AMD EPYC).", "Our DFT code, r²SCAN single point with band energies (10 atoms, 196 k-points, bands at 121 k-points): 17 s on 16 vCPUs (AMD EPYC).", "Our DFT code, r²SCAN single point with density of states (10 atoms, 147 k-points, 1,176-point k-mesh for the density of states): 17 s on 16 vCPUs (AMD EPYC).", "Our DFT code, r²SCAN+SOC single point with density of states (10 atoms, 147 k-points, 1,176-point k-mesh for the density of states): 45 s on 16 vCPUs (AMD EPYC).", "Together these used 58 vCPU-minutes."]}}